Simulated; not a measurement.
{"formula": "Mg3Zn7Ga2", "space_group": "R-3m", "property": "plasma frequency and Fermi velocity", "method": {"name": "r²SCAN", "program": "The DFT code and BoltzTraP2 26.3.1", "known_error": "In our tests on 28 metals, its plasma frequencies missed the measured ones by 13% in the median and were mostly too high, most of all in the magnets Fe and FeSn, at 1.7 and 2.6 times the measured."}, "notes": ["BoltzTraP2 interpolated the bands from 2128 irreducible k-points. The sums over the Fermi surface are at 300 K, without spin–orbit coupling. The plasma frequency is Drude's, unscreened. All electrons are taken to have one mean free path λ, which isn't calculated. Correlations that make electrons heavier are left out."], "structure": {"cell": {"a": 5.217, "c": 25.208}, "sites": [["Mg", "3a", 0, 0, 0], ["Mg", "6c", 0, 0, 0.1416], ["Zn", "3b", 0, 0, 0.5], ["Zn", "18h", 0.1635, 0.8365, 0.247], ["Ga", "6c", 0, 0, 0.3338]], "relaxed_in": "r²SCAN", "starting_structure": "a calculated one from the Alexandria database"}, "values": {"plasma_frequency_eV": 6.11, "rms_fermi_velocity_1e5_m_per_s": 9.29, "resistivity_times_mean_free_path_1e-16_ohm_m2": 13.1, "lowest_plasma_frequency_eV": 5.75, "highest_plasma_frequency_eV": 6.28, "resistivity_times_mean_free_path_along_best_axis_1e-16_ohm_m2": 12.8, "resistivity_times_mean_free_path_along_worst_axis_1e-16_ohm_m2": 13.8}, "ground_state": {"method": "r²SCAN", "program": "dft", "energy_above_hull_meV_per_atom": 72, "magnetic_order": "none"}, "notes_on_the_results": {"notes": ["The plasma frequency is 6.28 eV in the ab plane and 5.75 along c, with a root mean square of 6.11. On their own k-mesh, these sums have 0.27 states per eV and atom at the Fermi level.", "The resistivity times λ is 12.8 × 10⁻¹⁶ Ω m² in the ab plane and 13.8 along c, with a harmonic mean of 13.1."]}, "run_times": {"this_property": ["r²SCAN single point with band energies (12 atoms, 256 k-points, bands at 48 k-points): 20 s on 4 vCPUs (AMD EPYC).", "r²SCAN single point with band energies, 8 runs (12 atoms, 256 k-points): from 8 s (bands at 290 k-points) to 52 s (bands at 2,128 k-points) on 16 vCPUs (AMD EPYC), summing to 2.9 min.", "BoltzTraP2, band interpolation and Boltzmann transport, 5 runs (12 atoms, 6 bands): from 13 s (48 irreducible k-points) to 43 s (2,128 irreducible k-points) on 4 vCPUs (AMD EPYC), summing to 1.9 min.", "Together these used 55 vCPU-minutes."]}}